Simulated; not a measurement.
{"formula": "BaSrMgNbO6", "space_group": "F-43m", "property": "optical response and colour of a metal", "method": {"name": "r²SCAN", "program": "dft", "known_error": "In our tests on 21 metals, its reflectance near 633 nm missed the measured one by 4 percentage points in the median, but by 19 to 28 in copper, TiN and AuAl₂, and in an earlier test by 38 in VN."}, "notes": ["The spectrum is that of independent particles, without local fields or spin–orbit coupling. The free electrons' damping isn't calculated, but taken as 0.1 eV. The transitions between bands are smeared by 0.1 eV, and their lifetimes, which would smooth peaks and dips, are left out.", "A reflectance is a flat surface's at normal incidence, and the colour is that of its mirror reflection in daylight. They and ε are means over polarisations. The film is free-standing and has that mean ε, and the sunlight is AM1.5G. The sphere is far smaller than the wavelength, and a value for a range is a mean over photon energy.", "These are the figures of the magnetic order that is given, and can change much with that order. The plasma energy and colour can be far off if the moments are false.", "The lowest plasmon is taken as the first energy at which ε₁ rises through zero with an ε₂ under 2, or under 5 if that zero is sharp. The strongest peak of energy loss can lie far higher.", "The remaining notes are on the crystal's structure and ground state.", "r²SCAN can give a metal moments that are too large, or that the real one lacks, and can choose the wrong order."], "caution": "The crystal's structure or ground state is in some doubt; see the notes after the results.", "values": {"unscreened_plasma_energy_of_free_electrons_eV": 1.82, "lowest_plasmon_eV": 1.22, "interband_onset_eV": null, "width_of_clear_window_above_plasmon_eV": 3.27, "reflectance_percent": {"450 nm": 11, "550 nm": 8, "633 nm": 6, "650 nm": 5}, "permittivity_at_633_nm": {"ε1": 2.6, "ε2": 0.14}, "interband_ε2": {"0.5 eV": 7.7, "0.75 eV": 3.5, "1 eV": 1.1, "1.25 eV": 0.63, "1.5 eV": 0.42, "2 eV": 0.08, "3 eV": 0.13, "5 eV": 5.1}, "colour_CIELAB": {"L*": 33, "a*": -2, "b*": -9, "C*": 9}, "sunlight_absorbed_by_an_opaque_piece_percent": 81, "daylight_through_a_10_nm_film_percent": 98, "absorption_of_a_small_sphere_in_water_um2_per_um3": {"400 to 700 nm": 0.6, "700 to 1350 nm": 11}, "mean_interband_ε2_from_800_to_2500_nm": 2.2}, "structure": {"cell": {"a": 8.106}, "sites": [["Ba", "4a", 0, 0, 0], ["Sr", "4b", 0.5, 0.5, 0.5], ["Mg", "4c", 0.25, 0.25, 0.25], ["Nb", "4d", 0.75, 0.75, 0.75], ["O", "24g", 0.5054, 0.25, 0.25]], "relaxed_in": "r²SCAN", "starting_structure": "a calculated one from the Alexandria database"}, "ground_state": {"method": "r²SCAN", "program": "dft", "energy_above_hull_meV_per_atom": 94, "magnetic_order": "ferromagnetic"}, "notes_on_the_results": {"notes": ["With the transitions between bands, the lowest plasmon lies at 1.22 eV, where the mean ε₁ rises through zero and ε₂, with the free electrons' part, is 0.88.", "Up to 8 eV, the mean ε₂ of the transitions between bands has a local peak of 5.8 at 5.1 eV. It is already over 1 at 0.3 eV, the lowest energy that is looked at, so no onset is given. But it falls under 1 higher up. Counting only energies below 5 eV, it stays there longest from 1.02 eV, and that stretch ends at 4.49 eV. It stays under 1 from the plasmon up to 4.49 eV, which is a clear window of 3.27 eV.", "Between 0.5 and 5 eV, a small sphere of it in water absorbs with its most prominent peak at 0.94 eV, where its cross-section for each volume is 51 μm² per μm³ and ε is −3.0 + 1.8i. The sphere's plasmon needs ε₁ near −3.5 and a small ε₂.", "The remaining notes are on the crystal's structure and ground state.", "The crystal's carriers and moments are those of holes in its anions' p bands. A functional without exact exchange spreads such holes too far, and so can a hybrid on the same symmetric structure. A real crystal would probably trap them, on single anions or in bonds between two, and not be a magnetic metal."]}, "run_times": {"this_property": ["r²SCAN single point with independent-particle optics (10 atoms, 9×9×9 k-mesh, 98 bands, k·p interpolation between the k-points, spin-polarised): 1.8 min on 4 vCPUs (Intel Xeon)."]}}